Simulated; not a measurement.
{"formula": "Rb3TlMn2Br9", "space_group": "P-3m1", "property": "Bader charges", "method": {"name": "r²SCAN+U+rVV10 (U = 1.7 eV on Mn), with Bader's analysis of the density", "program": "our DFT code", "known_error": "In our tests on over 100 crystals, our DFT code's and VASP's mean charges of an element differed by 0.01 e in the median, and by about 0.3 e at most, in perchlorates, where our DFT code's match a calculation with all the electrons."}, "notes": ["Sites are numbered by element in the order of the structure's list, and are given only where an element's atoms differ by 0.05 e or more.", "A Bader charge is not an oxidation state: in a salt it's usually smaller, and in an alloy it also counts how the atoms share the space.", "Our own script averages the atoms' charges, and gives any maximum of the density on a bond between two like atoms of a non-metal or metalloid to those atoms.", "Electrons between the atoms, as in an electride, count as an atom's unless the density has a maximum there.", "The values leave out spin–orbit coupling.", "The remaining notes are on the crystal's structure and ground state.", "r²SCAN+U+rVV10 can choose the wrong magnetic order, or give one to a crystal that really has none."], "caution": "The crystal's structure or ground state is in some doubt; see the notes after the results.", "structure": {"cell": {"a": 7.7, "c": 9.504}, "sites": [["Rb", "1a", 0, 0, 0], ["Rb", "2d", "1/3", "2/3", 0.3297], ["Tl", "1b", 0, 0, 0.5], ["Mn", "2d", "1/3", "2/3", 0.8433], ["Br", "3e", 0.5, 0, 0], ["Br", "6i", 0.1745, 0.8255, 0.6808]], "relaxed_in": "r²SCAN+U+rVV10 (U = 1.7 eV on Mn)", "starting_structure": "a calculated one from the Alexandria database"}, "values": {"mean_charges_e": {"Rb": 0.89, "Tl": 0.87, "Mn": 1.36, "Br": -0.69}, "charges_of_unlike_sites_e": {"Br1": -0.74, "Br2": -0.67}, "mean_basin_volumes_Å3": {"Rb": 31.5, "Tl": 23.1, "Mn": 11.8, "Br": 38.5}}, "ground_state": {"method": "r²SCAN+U+rVV10", "program": "our DFT code", "energy_above_hull_meV_per_atom": 52, "magnetic_order": "antiferromagnetic"}, "notes_on_the_results": {"notes": ["The remaining notes are on the crystal's structure and ground state.", "The crystal's relaxation moved far from the starting structure.", "The ground state's Fermi level lies about 1.0 eV below a gap of about 2.4 eV, with 2 holes between them for every 30 atoms.", "The crystal comes out as a metal with its U, which suits insulators: a U favours moments, and an order of charges or orbitals that would open a gap can be missed."]}, "run_times": {"this_property": ["Our DFT code, r²SCAN+U+rVV10 single point with Bader charges (30 atoms, 144 k-points, spin-polarised): 59 s on 16 vCPUs (AMD EPYC)."]}}